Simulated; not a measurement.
{"formula": "Zn6Ga8Sn", "space_group": "R-3", "property": "electric field gradients and quadrupole couplings", "method": {"name": "r²SCAN", "program": "dft", "known_error": "In our tests on 74 crystals, 83 quadrupole couplings of various elements lay typically 10% from the measured ones, and within 25% four times in five, though small ones can be far off."}, "notes": ["The gradients are for atoms at rest. Vzz is the tensor's principal value of largest size. A coupling is the size of eQVzz/h, for the isotope's tabulated quadrupole moment Q (Stone, IAEA, INDC(NDS)-0833, 2021). A site's number counts its element's sites in the structure's order.", "Spin–orbit coupling is left out, which can move the gradients at and beside Sn. In our tests it moved some heavy elements' by next to nothing, and Bi's in Bi₂Se₃ by over half.", "The remaining notes are on the crystal's structure and ground state.", "r²SCAN puts grey tin, the reference for Sn, about 0.1 eV per atom too far below white tin, the metal (against the real difference in Mehl et al., arXiv:2010.07168). So a metal's formation energy can be about 0.1 eV too high for each Sn atom, as our fit to measured intermetallics also finds, with a wide scatter. That changes its energy above the hull only where elemental Sn is a competing phase."], "caution": "Some of these results are doubtful; see the notes after them.", "structure": {"cell": {"a": 8.023, "c": 14.231}, "sites": [["Zn", "18f", -0.0074, 0.1915, 0.3651], ["Ga", "6c", 0, 0, 0.2083], ["Ga", "18f", 0.0086, 0.6767, 0.132], ["Sn", "3a", 0, 0, 0]], "relaxed_in": "r²SCAN", "starting_structure": "a calculated one from the Alexandria database"}, "values": {"sites": {"Zn": {"Vzz_1e21_V_per_m2": -2.65, "asymmetry": 0.26, "isotope": "67Zn", "quadrupole_coupling_size_MHz": 7.82, "highest_NQR_line_MHz": 2.32}, "Ga1": {"Vzz_1e21_V_per_m2": -1.59, "asymmetry": 0.0, "Vzz_axis": "along c (towards a neighbouring Sn)", "isotope": "69Ga", "quadrupole_coupling_size_MHz": 6.58, "highest_NQR_line_MHz": 3.29}, "Ga2": {"Vzz_1e21_V_per_m2": -4.25, "asymmetry": 0.78, "Vzz_axis": "towards a neighbouring Zn", "isotope": "69Ga", "quadrupole_coupling_size_MHz": 17.6, "highest_NQR_line_MHz": 9.63}, "Sn": {"Vzz_1e21_V_per_m2": -5.29, "asymmetry": 0.0}}}, "ground_state": {"method": "r²SCAN", "program": "dft", "energy_above_hull_meV_per_atom": 107, "magnetic_order": "none"}, "notes_on_the_results": {"notes": ["By Löwdin's projections, Ga1's p orbital along the axis of Vzz holds 0.89 electrons, and the two across it 0.69 each on average; Ga2's p orbital along the axis of Vzz holds 0.95 electrons, and the two across it 0.75 each on average. These counts move charge from anions to cations, so they compare only between sites with like neighbours, and to about 0.03 electron. In our tests an imbalance of under 0.2 electron followed the gradient poorly.", "At Zn and Sn, a coarser mesh of k-points may change the gradient by up to a quarter, or by 0.04 × 10²¹ V/m² where it is small."]}, "run_times": {"this_property": ["r²SCAN single point with electric field gradients, 2 runs (15 atoms): 23 s (400 k-points) and 31 s (704 k-points) on 16 vCPUs (Intel Xeon).", "r²SCAN single point (15 atoms, 400 k-points): 11 s on 16 vCPUs (AMD EPYC).", "Together these used 17 vCPU-minutes."]}}